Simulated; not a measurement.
{"formula": "Na4Np3TiS8", "space_group": "R-3m", "property": "Bader charges", "method": {"name": "r²SCAN, with Bader's analysis of the density", "program": "our DFT code", "known_error": "In our tests on over 100 crystals, our DFT code's and VASP's mean charges of an element differed by 0.01 e in the median, and by about 0.3 e at most, in perchlorates, where our DFT code's match a calculation with all the electrons."}, "notes": ["A Bader charge is not an oxidation state: in a salt it's usually smaller, and in an alloy it also counts how the atoms share the space.", "Our own script averages the atoms' charges, and gives any maximum of the density on a bond between two like atoms of a non-metal or metalloid to those atoms.", "Electrons between the atoms, as in an electride, count as an atom's unless the density has a maximum there.", "The values leave out spin–orbit coupling.", "The remaining notes are on the crystal's structure and ground state.", "A partly filled 5f shell has several states in r²SCAN, and a calculation can end in one that is up to 0.1 eV per atom above the lowest, with another gap and another ranking of the magnetic orders.", "The ground state's moments on neptunium are the spins alone, without the orbital moments that spin–orbit coupling brings. The real moments on neptunium, and their order, may be quite different, or they may vanish.", "r²SCAN puts the filled 5f levels of neptunium too high and the empty ones too low, which can close a gap, and then makes its magnetic order unreliable.", "r²SCAN can give a metal moments that are too large, or that the real one lacks, and can choose the wrong order."], "caution": "The crystal's structure or ground state is in some doubt; see the notes after the results.", "values": {"mean_charges_e": {"Na": 0.87, "Np": 1.87, "Ti": 1.7, "S": -1.34}, "mean_basin_volumes_Å3": {"Na": 9.4, "Np": 20.5, "Ti": 11.2, "S": 31.6}}, "structure": {"cell": {"a": 7.958, "c": 19.866}, "sites": [["Na", "3a", 0, 0, 0], ["Na", "9e", 0.5, 0, 0], ["Np", "9d", 0.5, 0, 0.5], ["Ti", "3b", 0, 0, 0.5], ["S", "6c", 0, 0, 0.2456], ["S", "18h", 0.1566, 0.8434, 0.5747]], "relaxed_in": "r²SCAN", "starting_structure": "a calculated one from the Alexandria database"}, "ground_state": {"method": "r²SCAN", "program": "our DFT code", "energy_above_hull_meV_per_atom": 30, "magnetic_order": "ferromagnetic", "kind_of_order_is_decided_in_this_method": false}, "notes_on_the_results": {"notes": ["The remaining notes are on the crystal's structure and ground state.", "The magnetic order is undecided, since an order that lay near or below parallel spins in rougher runs has no final run on this structure.", "A distortion to a lower symmetry strains the crystal by up to 0.3% and shifts atoms by up to 0.05 Å, which is averaged out in the structure that is given.", "The ground state's bands, in r²SCAN, touch or overlap only slightly, and that functional can close a real gap.", "Spin–orbit coupling takes the ground state's density of states at the Fermi level from 0.05 to 0.18 per eV per atom."]}, "run_times": {"this_property": ["Our DFT code, r²SCAN single point with Bader charges, with its SCF unconverged (16 atoms, 700 k-points, spin-polarised): 13 min on 16 vCPUs (Intel Xeon).", "Our DFT code, r²SCAN single point with Bader charges (16 atoms, 700 k-points, spin-polarised): 28 min on 32 vCPUs (Intel Xeon).", "Together these used 18 vCPU-hours."]}}